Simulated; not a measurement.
{"formula": "NiRh3Se8", "space_group": "C2/m", "property": "Bader charges", "method": {"name": "r²SCAN+rVV10, with Bader's analysis of the density", "program": "our DFT code", "known_error": "In our tests on over 100 crystals, our DFT code's and VASP's mean charges of an element differed by 0.01 e in the median, and by about 0.3 e at most, in perchlorates, where our DFT code's match a calculation with all the electrons."}, "notes": ["Sites are numbered by element in the order of the structure's list, and are given only where an element's atoms differ by 0.05 e or more.", "A Bader charge is not an oxidation state: in a salt it's usually smaller, and in an alloy it also counts how the atoms share the space.", "Our own script averages the atoms' charges, and gives any maximum of the density on a bond between two like atoms of a non-metal or metalloid to those atoms.", "Electrons between the atoms, as in an electride, count as an atom's unless the density has a maximum there."], "values": {"mean_charges_e": {"Ni": 0.48, "Rh": 0.3, "Se": -0.17}, "charges_of_unlike_sites_e": {"Se1": -0.2, "Se2": -0.15, "Se3": -0.17}, "mean_basin_volumes_Å3": {"Ni": 10.6, "Rh": 15.3, "Se": 21.5}}, "structure": {"cell": {"a": 10.038, "b": 7.265, "c": 8.044, "beta": 128.76}, "sites": [["Ni", "2a", 0, 0, 0], ["Rh", "2b", 0, 0.5, 0], ["Rh", "4f", 0.25, 0.25, 0.5], ["Se", "4i", 0.0352, 0, 0.3238], ["Se", "4i", 0.4647, 0, 0.6664], ["Se", "8j", 0.2063, 0.2431, 0.1624]], "relaxed_in": "r²SCAN+rVV10", "starting_structure": "a calculated one from the Alexandria database"}, "ground_state": {"method": "r²SCAN+rVV10", "program": "our DFT code", "energy_above_hull_meV_per_atom": 51, "magnetic_order": "none"}, "run_times": {"this_property": ["Our DFT code, r²SCAN+rVV10 single point with Bader charges (12 atoms, 384 k-points): 14 s on 16 vCPUs (AMD EPYC)."]}}